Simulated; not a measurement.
{"formula": "Mg4MnTe4S", "space_group": "I-4", "property": "band gap", "method": {"name": "HSE06, without phonons or spin–orbit coupling, but for the values that name the coupling", "program": "dft", "known_error": "In our tests on eight chalcogenides of divalent manganese, HSE06 missed the measured gap by 0.3 eV on average, and was about 1 eV too narrow in the one oxide."}, "notes": ["Whether the gap is direct is judged in the zone of the magnetic cell, which is twice as large as the crystal's primitive cell and folds its bands.", "Excitations within a partly filled d shell can absorb light far below this gap.", "That is with the moments along c, and is only an estimate, since a magnet's band edges may be other states in the two methods.", "The remaining notes are on the crystal's structure and ground state.", "r²SCAN+rVV10 can choose the wrong magnetic order, or give one to a crystal that really has none."], "structure": {"cell": {"a": 9.867, "c": 6.258}, "sites": [["Mg", "8g", 0.0913, 0.3147, 0.4736], ["Mn", "2a", 0, 0, 0], ["Te", "8g", 0.0997, 0.7963, 0.7529], ["S", "2c", 0, 0.5, 0.25]], "relaxed_in": "r²SCAN+rVV10", "starting_structure": "a calculated one, made by putting other elements into a structure from the Materials Project or the Crystallography Open Database and relaxing it with the learned potential PET-OMat"}, "values": {"band_gap_eV": 3.22, "gap_type": "direct", "least_direct_gap_eV": 3.22, "band_gap_with_spin_orbit_eV": 3.04}, "ground_state": {"method": "r²SCAN+rVV10", "program": "dft", "energy_above_hull_meV_per_atom": 36, "band_gap_eV": 2.6, "band_gap_with_spin_orbit_eV": 2.42, "magnetic_order": "antiferromagnetic"}, "notes_on_the_results": {"notes": ["The gap with spin–orbit coupling is HSE06's, less the 0.18 eV that the coupling takes from the gap in r²SCAN+rVV10 on this structure."]}, "run_times": {"this_property": ["HSE06 single point with band energies (20 atoms, 16 k-points, bands at 1 k-point, spin-polarised): 56 s on 32 vCPUs (AMD EPYC)."]}}